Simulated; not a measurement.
{"series": "Core levels after adsorption of the compounds M(NMe2)4 on bare amorphous InGaZnO₄", "what_changes": "the central atom M", "about": "These values are gathered from the members' own records, and the series may have further members that aren't given here. A pair of members is compared in the methods that have both. The methods disagree on it if two put it in opposite orders, each by more than any stated margin, and it's otherwise too close to tell if one is within that margin. Signs are counted likewise. A percentage is null where the mean size is within the margin. Agreement between methods doesn't show that they're right.", "quantities": [{"quantity": "shift of the named atom's line from the free molecule's, in eV", "methods_and_checks": ["Plane-wave PAW DFT in VASP 6.6.1, as the difference of total energies with and without a core hole, corrected on a surface for the hole's periodic images. Each functional takes the same structure, which r²SCAN+rVV10 in our DFT code relaxed, mostly from a learned potential's proposal. Each element's binding energies are tied to one measured line, so the functionals' agreement on their size shows little, and it's their changes between members that test them. The runs have a frozen core, and on our test molecules r²SCAN's 2p shifts of Al, Si, P and S were on average 6 to 7% larger than all-electron PySCF's, by up to 0.6 eV, and some metals' were off by as large a share or more. A small shift whose initial- and final-state parts nearly cancel can be off by a larger one. A member with unlike atoms of an element gives the sort that its note names. Unless the quantity names an element, that atom can be of another element from one member to the next, as the one that binds comes first. Outside metals each face has its own zero, its vacuum level, so a change of binding energy between faces includes that of their potentials, and spectra wouldn't show it as it stands. Members can differ in their site and coverage, and their own records have the known errors."], "members": [{"member": "Ti(NMe2)4", "note": "2p3/2 of Ti in Ti(NMe2)4, bonded to 4 N, and to O of the surface; counted from free Ti(NMe2)4's Ti bonded to 4 N; its sort is unchecked against measurements", "r²SCAN": 1.53, "HSE06": 1.6, "PBEsol": 1.43}, {"member": "Zr(NMe2)4", "note": "3d5/2 of Zr in Zr(NMe2)4, bonded to 4 N, and to 2 O of the surface; counted from free Zr(NMe2)4's Zr bonded to 4 N; its own record has a doubt; its sort is unchecked against measurements", "r²SCAN": 2.2, "HSE06": 2.28, "PBEsol": 2.08}, {"member": "Sn(NMe2)4", "note": "3d5/2 of Sn in Sn(NMe2)4, bonded to 4 N, and to 2 O of the surface; counted from free Sn(NMe2)4's Sn bonded to 4 N; its sort is unchecked against measurements", "r²SCAN": 0.98, "HSE06": 1.09, "PBEsol": 0.82}, {"member": "Hf(NMe2)4", "note": "4f7/2 of Hf in Hf(NMe2)4, bonded to 4 N, and to 2 O of the surface; counted from free Hf(NMe2)4's Hf bonded to 4 N; its own record has a doubt; its sort is unchecked against measurements", "r²SCAN": 2.11, "HSE06": 2.17, "PBEsol": 1.99}], "agreement": {"margin": 0.1, "all methods": {"on_each_member's_sign": {"agree": 4, "disagree": 0}, "on_each_pair's_order": {"agree": 5, "disagree": 0, "too_close_to_tell": 1}}, "HSE06 against r²SCAN": {"on_each_member's_sign": {"agree": 4, "disagree": 0}, "on_each_pair's_order": {"agree": 5, "disagree": 0, "too_close_to_tell": 1}, "mean_difference": 0.08, "mean_absolute_difference_as_percent_of_the_mean_size": 4.7, "mean_absolute_difference_in_changes_between_members_as_percent_of_their_mean_size": 3.8}, "PBEsol against r²SCAN": {"on_each_member's_sign": {"agree": 4, "disagree": 0}, "on_each_pair's_order": {"agree": 5, "disagree": 0, "too_close_to_tell": 1}, "mean_difference": -0.125, "mean_absolute_difference_as_percent_of_the_mean_size": 7.3, "mean_absolute_difference_in_changes_between_members_as_percent_of_their_mean_size": 4.2}}}, {"quantity": "N 1s binding energy from the clean face's vacuum level, in eV", "methods_and_checks": ["Plane-wave PAW DFT in VASP 6.6.1, as the difference of total energies with and without a core hole, corrected on a surface for the hole's periodic images. Each functional takes the same structure, which r²SCAN+rVV10 in our DFT code relaxed, mostly from a learned potential's proposal. Each element's binding energies are tied to one measured line, so the functionals' agreement on their size shows little, and it's their changes between members that test them. The runs have a frozen core, and on our test molecules r²SCAN's 2p shifts of Al, Si, P and S were on average 6 to 7% larger than all-electron PySCF's, by up to 0.6 eV, and some metals' were off by as large a share or more. A small shift whose initial- and final-state parts nearly cancel can be off by a larger one. A member with unlike atoms of an element gives the sort that its note names. Unless the quantity names an element, that atom can be of another element from one member to the next, as the one that binds comes first. Outside metals each face has its own zero, its vacuum level, so a change of binding energy between faces includes that of their potentials, and spectra wouldn't show it as it stands. Members can differ in their site and coverage, and their own records have the known errors."], "members": [{"member": "Ti(NMe2)4", "note": "1s of N in Ti(NMe2)4, bonded to 2 C and Ti, and to Ga of the surface; its sort is unchecked against measurements", "r²SCAN": 404.04, "HSE06": 404.17, "PBEsol": 404.14}, {"member": "Zr(NMe2)4", "note": "1s of N in Zr(NMe2)4, bonded to 2 C and Zr, and to Ga of the surface; its own record has a doubt; its sort is unchecked against measurements", "r²SCAN": 404.0, "HSE06": 404.12, "PBEsol": 404.12}, {"member": "Sn(NMe2)4", "note": "1s of N in Sn(NMe2)4, bonded to 2 C and Sn, and to Ga of the surface; its sort is unchecked against measurements", "r²SCAN": 404.27, "HSE06": 404.39, "PBEsol": 404.38}, {"member": "Hf(NMe2)4", "note": "1s of N in Hf(NMe2)4, bonded to 2 C and Hf, and to Ga of the surface; its own record has a doubt; its sort is unchecked against measurements", "r²SCAN": 404.07, "HSE06": 404.19, "PBEsol": 404.18}], "agreement": {"margin": 0.1, "all methods": {"on_each_member's_sign": {"agree": 4, "disagree": 0}, "on_each_pair's_order": {"agree": 3, "disagree": 0, "too_close_to_tell": 3}}, "HSE06 against r²SCAN": {"on_each_member's_sign": {"agree": 4, "disagree": 0}, "on_each_pair's_order": {"agree": 3, "disagree": 0, "too_close_to_tell": 3}, "mean_difference": 0.123, "mean_absolute_difference_as_percent_of_the_mean_size": 0.0, "mean_absolute_difference_in_changes_between_members_as_percent_of_their_mean_size": 3.6}, "PBEsol against r²SCAN": {"on_each_member's_sign": {"agree": 4, "disagree": 0}, "on_each_pair's_order": {"agree": 3, "disagree": 0, "too_close_to_tell": 3}, "mean_difference": 0.11, "mean_absolute_difference_as_percent_of_the_mean_size": 0.0, "mean_absolute_difference_in_changes_between_members_as_percent_of_their_mean_size": 7.1}}}, {"quantity": "C 1s binding energy from the clean face's vacuum level, in eV", "methods_and_checks": ["Plane-wave PAW DFT in VASP 6.6.1, as the difference of total energies with and without a core hole, corrected on a surface for the hole's periodic images. Each functional takes the same structure, which r²SCAN+rVV10 in our DFT code relaxed, mostly from a learned potential's proposal. Each element's binding energies are tied to one measured line, so the functionals' agreement on their size shows little, and it's their changes between members that test them. The runs have a frozen core, and on our test molecules r²SCAN's 2p shifts of Al, Si, P and S were on average 6 to 7% larger than all-electron PySCF's, by up to 0.6 eV, and some metals' were off by as large a share or more. A small shift whose initial- and final-state parts nearly cancel can be off by a larger one. A member with unlike atoms of an element gives the sort that its note names. Unless the quantity names an element, that atom can be of another element from one member to the next, as the one that binds comes first. Outside metals each face has its own zero, its vacuum level, so a change of binding energy between faces includes that of their potentials, and spectra wouldn't show it as it stands. Members can differ in their site and coverage, and their own records have the known errors."], "members": [{"member": "Ti(NMe2)4", "note": "1s of C in Ti(NMe2)4, bonded to 3 H and N; its sort is unchecked against measurements", "r²SCAN": 291.17, "HSE06": 291.24, "PBEsol": 291.05}, {"member": "Zr(NMe2)4", "note": "1s of C in Zr(NMe2)4, bonded to 3 H and N; its own record has a doubt; its sort is unchecked against measurements", "r²SCAN": 291.27, "HSE06": 291.36, "PBEsol": 291.17}, {"member": "Sn(NMe2)4", "note": "1s of C in Sn(NMe2)4, bonded to 3 H and N; the mean of 7 at 291.49 and 1 at 291.67 in r²SCAN; its sort is unchecked against measurements", "r²SCAN": 291.51, "HSE06": 291.6, "PBEsol": 291.43}, {"member": "Hf(NMe2)4", "note": "1s of C in Hf(NMe2)4, bonded to 3 H and N; its own record has a doubt; its sort is unchecked against measurements", "r²SCAN": 291.5, "HSE06": 291.56, "PBEsol": 291.44}], "agreement": {"margin": 0.1, "all methods": {"on_each_member's_sign": {"agree": 4, "disagree": 0}, "on_each_pair's_order": {"agree": 4, "disagree": 0, "too_close_to_tell": 2}}, "HSE06 against r²SCAN": {"on_each_member's_sign": {"agree": 4, "disagree": 0}, "on_each_pair's_order": {"agree": 4, "disagree": 0, "too_close_to_tell": 2}, "mean_difference": 0.0775, "mean_absolute_difference_as_percent_of_the_mean_size": 0.0, "mean_absolute_difference_in_changes_between_members_as_percent_of_their_mean_size": 8.8}, "PBEsol against r²SCAN": {"on_each_member's_sign": {"agree": 4, "disagree": 0}, "on_each_pair's_order": {"agree": 4, "disagree": 0, "too_close_to_tell": 2}, "mean_difference": -0.09, "mean_absolute_difference_as_percent_of_the_mean_size": 0.0, "mean_absolute_difference_in_changes_between_members_as_percent_of_their_mean_size": 16.0}}}, {"quantity": "shift from the substrate's own line, of a surface atom that the species has changed, in eV", "methods_and_checks": ["Plane-wave PAW DFT in VASP 6.6.1, as the difference of total energies with and without a core hole, corrected on a surface for the hole's periodic images. Each functional takes the same structure, which r²SCAN+rVV10 in our DFT code relaxed, mostly from a learned potential's proposal. Each element's binding energies are tied to one measured line, so the functionals' agreement on their size shows little, and it's their changes between members that test them. The runs have a frozen core, and on our test molecules r²SCAN's 2p shifts of Al, Si, P and S were on average 6 to 7% larger than all-electron PySCF's, by up to 0.6 eV, and some metals' were off by as large a share or more. A small shift whose initial- and final-state parts nearly cancel can be off by a larger one. A member with unlike atoms of an element gives the sort that its note names. Unless the quantity names an element, that atom can be of another element from one member to the next, as the one that binds comes first. Outside metals each face has its own zero, its vacuum level, so a change of binding energy between faces includes that of their potentials, and spectra wouldn't show it as it stands. Members can differ in their site and coverage, and their own records have the known errors."], "members": [{"member": "Ti(NMe2)4", "note": "2p3/2 of surface Zn bonded to 3 O, and to N of the species; its sort is unchecked against measurements", "r²SCAN": -0.1, "HSE06": -0.11, "PBEsol": -0.08}, {"member": "Zr(NMe2)4", "note": "2p3/2 of surface Zn bonded to 3 O, and to N of the species; its own record has a doubt; its sort is unchecked against measurements", "r²SCAN": 0.29, "HSE06": 0.3, "PBEsol": 0.28}, {"member": "Sn(NMe2)4", "note": "2p3/2 of surface Zn bonded to 3 O, and to N of the species; its sort is unchecked against measurements", "r²SCAN": 0.32, "HSE06": 0.33, "PBEsol": 0.29}, {"member": "Hf(NMe2)4", "note": "2p3/2 of surface Zn bonded to 3 O, and to N of the species; its own record has a doubt; its sort is unchecked against measurements", "r²SCAN": 0.3, "HSE06": 0.31, "PBEsol": 0.29}], "agreement": {"margin": 0.1, "all methods": {"on_each_member's_sign": {"agree": 3, "disagree": 0, "too_close_to_tell": 1}, "on_each_pair's_order": {"agree": 3, "disagree": 0, "too_close_to_tell": 3}}, "HSE06 against r²SCAN": {"on_each_member's_sign": {"agree": 3, "disagree": 0, "too_close_to_tell": 1}, "on_each_pair's_order": {"agree": 3, "disagree": 0, "too_close_to_tell": 3}, "mean_difference": 0.005, "mean_absolute_difference_as_percent_of_the_mean_size": 4.0, "mean_absolute_difference_in_changes_between_members_as_percent_of_their_mean_size": 4.7}, "PBEsol against r²SCAN": {"on_each_member's_sign": {"agree": 3, "disagree": 0, "too_close_to_tell": 1}, "on_each_pair's_order": {"agree": 3, "disagree": 0, "too_close_to_tell": 3}, "mean_difference": -0.0075, "mean_absolute_difference_as_percent_of_the_mean_size": 6.9, "mean_absolute_difference_in_changes_between_members_as_percent_of_their_mean_size": 11.8}}}]}